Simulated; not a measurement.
{"material": "amorphous Al₀.₅Ti₀.₅O₁.₂₇N₀.₃₂ on GaN", "family": "amorphous insulators on GaN and silicon carbide", "design": {"channel": "GaN", "host": "Ti", "guest": "Al", "share": 0.5, "nitrogen": 0.2}, "what": "band alignment of amorphous Al₀.₅Ti₀.₅O₁.₂₇N₀.₃₂ on GaN(0001)", "method": "The line-up is the mean of 10 stacks in r²SCAN, and the insulator's edges are the median of 6 vibrating cells in dielectric-dependent PBE0. All were quenched with the learned potential PET-MAD. The channel's edges are HSE06's, with spin–orbit coupling. The code is our DFT code, but for the channel's lattice and spin–orbit shift and the permittivity, which are VASP's. The interfaces are abrupt, with no interlayer. A stack has a gap if r²SCAN gives it over 0.3 eV at its one k-point. The others are averaged in, and the barriers are unsound if they are the majority. The optical permittivity is from r²SCAN in VASP.", "check_against_measurements": {"summary": "Barriers for holes were compared with 18 photoemission values from three groups, mostly of simple oxides on GaN. A change of insulator within one group's values was 0.63 eV off, against 1.03 eV for predicting no change, but among the metal oxides alone it was hardly better than predicting no change. Barriers for electrons failed the same check (1.6 eV off, no better than no change), and oxynitrides, the interface's own dipole and the other properties are unchecked.", "properties": {"barrier for holes": {"bar": "missed, with an error in a change of 0.63 eV, where 0.5 was allowed and predicting no change gives 1.03", "least_change_taken_as_resolved": "0.65 eV"}}, "failed": {"barrier for electrons": "an error in a change of 1.63 eV, against a bar of 0.50 and 1.60 for predicting no change"}}, "known_limit": "Against 12 measured cases on GaN and SiC, ten of this method's conduction edges were within about 0.8 eV, as often high as low. MgO's was about 3 eV too low, and that of an oxide of Al and Ti 1.5 eV too high. So a change in the barrier for electrons between insulators was no better than predicting none.", "caveats": ["By our own rule, a cell is partly crystallised if its cations' strongest Bragg peak is over half a perfect crystal's. Glassy ones have 0.15 to 0.4 of it, and some lie between.", "The hybrid's gaps of these glasses can miss those of real films by about 2 eV either way. Silica's is 9.9 eV against a measured 8.9 (Afanas'ev and Stesmans, 2000), and MgO's barriers on GaN are 2.3 eV for holes and 0.1 for electrons, against a measured 1.2 and 2.8 (Supardan and colleagues, 2019)."], "why_null": "On GaN, this method put the conduction edge about 3 eV too low for MgO, and 1.5 eV too high for an oxide of Al and Ti, so it gives no barrier for electrons for insulators like those.", "against_photoemission": "This very pair wasn't compared. In the check's Al₀.₆₄Ti₀.₃₆O₁.₆₈ on GaN, the insulator's conduction edge over the channel's valence edge is 1.55 eV above one group's measured value, and the barrier for holes is 0.66 eV above one group's measured value. Nitrogen moves the valence edge, and this design may miss by another amount.", "percent_of_stacks_with_a_gap": 100.0, "channel_gap_ev": 3.154, "values": {"electron_barrier_ev": null, "hole_barrier_ev": 0.341, "insulator_gap_ev": 4.297, "density_g_cm3": 3.287, "optical_permittivity": 4.263}, "standard_errors_of_sampling": {"electron_barrier_ev": null, "hole_barrier_ev": 0.107, "insulator_gap_ev": 0.121, "density_g_cm3": 0.019, "optical_permittivity": 0.061}, "partly_crystallised_but_counted_with_the_rest": {"stacks": "0 of 10", "cells_of_the_glass": "0 of 6"}, "definitions": "The barrier for holes is the channel's valence edge less the insulator's, and that for electrons is the insulator's conduction edge less the channel's. By our own rule, the glass's valence edge passes over one filled level for every 20 anions, which in oxides usually puts it 0.2 to 0.7 eV under the highest, and with nitrogen can put it further. Its conduction edge passes over up to as many empty levels that are spread over fewer than ten atoms.", "run_times": ["r²SCAN and HSE06 on the channel's crystal in our DFT code (4 atoms): 11 s on 16 vCPUs (Intel Xeon).", "melt, quench and vibrations of the glass with PET-MAD, 6 runs (114 atoms): 3,258 to 14,313 s each on 4 vCPUs (AMD EPYC).", "r²SCAN relaxation of the glass in our DFT code, 6 runs (114 atoms): 210 to 437 s each on 16 vCPUs (AMD EPYC, Intel Xeon).", "levels of the glass in our DFT code, once with HSE06 and twice with dielectric-dependent PBE0, 6 runs (114 atoms): 281 to 452 s each on 16 vCPUs (AMD EPYC, Intel Xeon).", "melt and quench of the insulator on the channel with PET-MAD, 10 runs (295 atoms): 728 to 14,176 s each on 16 vCPUs (AMD EPYC, Intel Xeon).", "r²SCAN relaxation of the stack in our DFT code, 10 runs (385 atoms): 306 to 834 s each on 16 vCPUs (AMD EPYC, Intel Xeon)."]}